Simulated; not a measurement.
{"formula": "NiHg4", "space_group": "Im-3m", "property": "electric field gradients and quadrupole couplings", "method": {"name": "r²SCAN", "program": "dft", "known_error": "These runs use's own PAW data, which differ from the ground state's."}, "notes": ["The gradients are for atoms at rest. Vzz is the tensor's principal value of largest size. A coupling is the size of eQVzz/h, for the isotope's tabulated quadrupole moment Q (Stone, IAEA, INDC(NDS)-0833, 2021).", "Spin–orbit coupling is left out, which can move the gradients at and beside Hg. In our tests it moved some heavy elements' by next to nothing, and Bi's in Bi₂Se₃ by over half.", "We haven't compared a gradient at Hg with measurement, so the known error doesn't cover it."], "structure": {"cell": {"a": 6.075}, "sites": [["Ni", "2a", 0, 0, 0], ["Hg", "8c", 0.25, 0.25, 0.25]], "relaxed_in": "r²SCAN", "starting_structure": "a calculated one from the Materials Project"}, "values": {"sites": {"Ni": {"Vzz_1e21_V_per_m2": 0.0}, "Hg": {"Vzz_1e21_V_per_m2": -43.6, "asymmetry": 0.0, "Vzz_axis": "along ⟨111⟩ (towards a neighbouring Ni)", "isotope": "201Hg", "quadrupole_coupling_size_MHz": 408, "highest_NQR_line_MHz": 204}}}, "ground_state": {"method": "r²SCAN", "program": "dft", "energy_above_hull_meV_per_atom": 0, "magnetic_order": "none"}, "notes_on_the_results": {"notes": ["Among the atoms of Hg, Vzz lies along 4 different directions."]}, "run_times": {"this_property": ["r²SCAN single point with electric field gradients (5 atoms, 16×16×16 k-mesh): 43 s on 4 vCPUs (Intel Xeon).", "r²SCAN single point with electric field gradients on a coarser k-mesh as a check (5 atoms, 12×12×12 k-mesh): 13 s on 4 vCPUs (Intel Xeon).", "Together these used 3.7 vCPU-minutes."]}}